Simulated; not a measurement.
{"formula": "La2SiO5", "space_group": "P2_1/c", "property": "Seebeck coefficient against doping and temperature", "of": {"carriers": "electrons"}, "method": {"name": "Boltzmann equation at a constant relaxation time, on r²SCAN's bands with spin–orbit coupling", "program": "The DFT code and BoltzTraP2 26.3.1", "known_error": "In our only tests with gaps over 1 eV in r²SCAN, on three oxides and TiCoSb, whose gaps reach 2.2 eV, it fell short of all 14 measured coefficients, typically by a third. Our checks add no k-points between the lines that a note describes, so a value can occasionally be off by several times what they show, above all where many bands cross near an edge, as in a supercell."}, "notes": ["Each mass is that of one parabolic band with as many electrons and the same conductivity or Seebeck coefficient.", "The values without an axis are for grains of all orientations side by side. In so low a symmetry the axes are the conductivity's principal ones, which are found anew at each doping and temperature.", "While one sign of carrier conducts, the coefficient depends on how the relaxation time changes with energy, and not on its length. The second set of values has scattering in proportion to the density of states, which in doped crystals missed measurements by more, nearly always falling short, and sometimes had the wrong sign.", "Doping only moves the Fermi level in the static crystal's bands, which is crude at 10²¹ per cm³. Phonon drag and polarons are left out, and whether the crystal can be so doped or so heated isn't calculated.", "The remaining notes are on the crystal's structure and ground state.", "A crystal with this formula and space group has been made, but this one began from another, predicted structure, and needn't have the same arrangement of atoms.", "The gap in r²SCAN is typically 20 to 30% too narrow, by our tests."], "caution": "Some of these results are doubtful; see the notes after them.", "structure": {"cell": {"a": 4.28, "b": 10.501, "c": 10.494, "beta": 90.72}, "sites": [["La", "4e", 0.2398, 0.0626, 0.139], ["La", "4e", 0.2447, 0.7081, 0.0787], ["Si", "4e", 0.3325, 0.1359, 0.7004], ["O", "4e", 0.2322, 0.2476, 0.2987], ["O", "4e", 0.2336, 0.5137, 0.2216], ["O", "4e", 0.2471, 0.5973, 0.4821], ["O", "4e", 0.2617, 0.1863, 0.5557], ["O", "4e", 0.2928, 0.6339, 0.7675]], "relaxed_in": "r²SCAN", "starting_structure": "a calculated one from the Alexandria database"}, "values": {"net_doping_per_cm3": [1e+18, 1e+19, 1e+20, 1e+21], "seebeck_coefficient_microvolt_per_K": {"300 K": [-588, -394, -229, -123], "600 K": [-745, -547, -352, -171], "900 K": [-796, -597, -400, -205]}, "seebeck_coefficient_with_scattering_by_density_of_states_microvolt_per_K": {"300 K": [-476, -280, -99, 29], "600 K": [-621, -423, -228, -52], "900 K": [-695, -497, -299, -110]}, "seebeck_coefficient_by_axis_microvolt_per_K": {"best conducting": {"300 K": [-602, -408, -243, -125], "600 K": [-745, -547, -352, -165], "900 K": [-788, -590, -392, -195]}, "second": {"300 K": [-568, -374, -205, -102], "600 K": [-725, -527, -333, -156], "900 K": [-784, -586, -388, null]}, "third": {"300 K": [-588, -395, -235, -144], "600 K": [-770, -572, -377, -200], "900 K": [-824, -626, -428, null]}}, "conductivity_over_relaxation_time_1e18_per_ohm_m_s": {"300 K": [0.014, 0.14, 1.2, 7.0], "600 K": [0.0062, 0.062, 0.6, 4.8], "900 K": [0.0039, 0.039, 0.38, 3.4]}, "conductivity_over_relaxation_time_by_axis_1e18_per_ohm_m_s": {"best conducting": {"300 K": [0.021, 0.2, 1.8, 11], "600 K": [0.0096, 0.095, 0.93, 7.6], "900 K": [0.0059, 0.059, 0.58, 5.1]}, "second": {"300 K": [0.014, 0.14, 1.1, 5.5], "600 K": [0.0052, 0.052, 0.49, 3.7], "900 K": [0.003, 0.03, 0.3, 2.5]}, "third": {"300 K": [0.0081, 0.079, 0.66, 4.0], "600 K": [0.0039, 0.039, 0.38, 3.3], "900 K": [0.0028, 0.028, 0.28, 2.5]}}, "fermi_level_above_the_conduction_band_bottom_eV": {"300 K": [-0.1, -0.04, 0.02, 0.1], "600 K": [-0.31, -0.2, -0.08, 0.06], "900 K": [-0.55, -0.37, -0.19, 0.0]}, "conductivity_mass_in_electron_masses": {"300 K": [2.0, 2.0, 2.4, 4.0], "600 K": [4.5, 4.5, 4.7, 5.8], "900 K": [7.2, 7.2, 7.3, 8.3]}, "seebeck_mass_in_electron_masses": {"300 K": [2.1, 2.1, 2.7, 4.6], "600 K": [3.5, 3.5, 3.6, 3.7], "900 K": [3.5, 3.5, 3.5, 3.4]}, "highest_power_factor_over_relaxation_time_1e10_W_per_m_K2_s": {"300 K": 11, "600 K": 14, "900 K": 14}, "doping_at_that_power_factor_per_cm3": {"300 K": 8e+20, "600 K": 9e+20, "900 K": 1e+21}, "seebeck_coefficient_at_that_power_factor_microvolt_per_K": {"300 K": -132, "600 K": -182, "900 K": -205}, "gap_of_these_bands_eV": 4.98}, "ground_state": {"method": "r²SCAN", "program": "dft", "energy_above_hull_meV_per_atom": 66, "magnetic_order": "none"}, "notes_on_the_results": {"notes": ["The bands have a gap of 4.98 eV, against a gap of 4.98 eV without spin–orbit coupling. r²SCAN puts empty f bands too low and filled ones too high, so these results would be unreliable if the narrow f bands of La lay near a band edge, which this calculation doesn't tell.", "Within 0.3 eV of their bottom, the conduction bands have minima at Γ (one valley), at a point near k = (0.35, 0, −0.14) (2 valleys, 0.09 eV higher), at a point near k = (0.35, 0.5, −0.03) (2 valleys, 0.10 eV higher), at a point near k = (0.39, 0, −0.03) (2 valleys, 0.24 eV higher) and further off at other points. Here k is in the reciprocal axes of the conventional cell. Valleys with a barrier of under 15 meV between them count as one. Where two bands cross, the interpolation can make the crossing look like a valley.", "The sums count the calculated bands' states within 1.2 eV of the band edges, with BoltzTraP2's limit on the Fermi function's argument (fd._FD_XMAX) set to 60. For the second set, our script finds the mean squared velocity at each energy in bins of 0.005 meV, on up to eight randomly shifted k-meshes. Some of the higher conduction bands in that range were left out, which can make the values at 900 K slightly off.", "BoltzTraP2 interpolated the bands from 280 k-points that symmetry leaves distinct, and misses further points near the edges by about 2 meV. The crystal's lattice planes lie up to 10.5 Å apart, so each k-point near a band edge was put on a line of 12 across the zone, at right angles to those planes. As a check, the sums were repeated with lines of half as many, and with a Fourier series that is smoother from one line to the next, each time with other random shifts. That changes the given tables of Seebeck coefficients and conductivities by 3% or less, with a coefficient's size taken as at least 86 μV/K and at most 500. Any that it changes by over 5%, or doesn't give, is null, as is an axis's coefficient wherever its conductivity is. So is any mass or power factor that rests on one, or itself changes by over 10%, or whose best doping isn't settled.", "The highest power factor is sought among the dopings of 10¹⁷ to 10²¹ per cm³ that give the coefficient the carriers' own sign, and leave the Fermi level within 0.5 eV of the gap. At 900 K it is still rising at one of those limits.", "The remaining notes are on the crystal's structure and ground state.", "The crystal lies 66 meV per atom above another structure of this formula, one from the Materials Project in space group P2_1/c too but with its atoms arranged differently."]}, "run_times": {"this_property": ["r²SCAN+SOC single point with band energies, 2 runs (32 atoms, 24 k-points): 72 s (bands at 30 k-points) and 3.2 min (bands at 119 k-points) on 16 vCPUs (Intel Xeon).", "r²SCAN+SOC single point with band energies, 2 runs (32 atoms, 24 k-points): 4.1 min (bands at 85 k-points) and 4.8 min (bands at 84 k-points) on 16 vCPUs (Intel Xeon).", "BoltzTraP2, band interpolation and Boltzmann transport, 3 runs (32 atoms, 55 bands): from 35 s to 41 s (both of those: 280 irreducible k-points) on 4 vCPUs (AMD EPYC), summing to 1.9 min.", "BoltzTraP2, band interpolation and search for valleys (32 atoms, 55 bands, 117 irreducible k-points): 2 s on 4 vCPUs (AMD EPYC).", "Together these used 3.7 vCPU-hours."]}}